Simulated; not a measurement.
{"series": "Knocking Si, kicked with any ligands of its own, off bare Si(100), with buckled dimers (p(2×2)), along the normal, after a modification (added Br)", "what_changes": "the coverage, and with it the site", "about": "These values are gathered from the members' own records, and the series may have further members that aren't given here. A pair of members is compared in the methods that have both. The methods disagree on it if two put it in opposite orders, each by more than any stated margin, and it's otherwise too close to tell if one is within that margin. Signs are counted likewise. A percentage is null where the mean size is within the margin. Agreement between methods doesn't show that they're right.", "quantities": [{"quantity": "the least kick that takes it off, in eV", "methods_and_checks": ["Molecular dynamics in r²SCAN in VASP, on few k-points, with each threshold found to within 3%. Where surfaces are compared, each has one site, chosen for its few bonds to the host, and beside a foreign atom if any is. It needn't be the easiest site. A group's atoms all get the same velocity, and the threshold for a recoil of just one of them could be quite different. A sample was searched again in other functionals. Three thresholds in r²SCAN were checked against electron-beam damage. A threshold's largest part is the energy to free an atom, which was checked by 24 elements' cohesive energies, without zero-point or spin–orbit terms. In r²SCAN those are a mean of 0.36 eV (6%) off, and the differences between elements 0.51 eV (25%), of which 94% have the right sign. The three thresholds meet the marks that were set beforehand, but those differences miss theirs, of 20%, so a comparison between elemental solids is rough."], "members": [{"member": "none: Si from atom 49, with 3 bonds to Si", "note": "After a weaker kick it comes back while moving fast sideways, and might then bounce off.", "r²SCAN": 8.03}, {"member": "2 in the cell, or 1.7 per nm²: SiBr from atom 65, with 3 bonds to Si", "note": "A weaker kick tears the group apart, so this doesn't show how strongly its leading atom is held. Its own record lists doubts.", "r²SCAN": 16.5}, {"member": "4 in the cell, or 3.4 per nm²: SiBr from atom 65, with 3 bonds to Si", "note": "A weaker kick tears the group apart, so this doesn't show how strongly its leading atom is held. Its own record lists doubts.", "r²SCAN": 16.8}, {"member": "6 in the cell, or 5.1 per nm²: SiBr from atom 66, with 3 bonds to Si", "note": "A weaker kick tears the group apart, so this doesn't show how strongly its leading atom is held. Its own record lists doubts.", "r²SCAN": 16.7}, {"member": "8 in the cell, or 6.8 per nm²: SiBr from atom 40, with 3 bonds to Si", "note": "A weaker kick tears the group apart, so this doesn't show how strongly its leading atom is held. Its own record lists doubts.", "r²SCAN": 16.1}, {"member": "10 in the cell, or 8.5 per nm²: SiBr₃ from atom 64, with 1 bond to Si", "note": "Its own record lists doubts.", "r²SCAN": 2.58}, {"member": "12 in the cell, or 10.2 per nm²: SiBr₃ from atom 64, with 1 bond to Si", "r²SCAN": 2.55}, {"member": "16 in the cell, or 13.5 per nm²: SiBr₃ from atom 69, with 1 bond to Si", "note": "Si₂Br₅ leaves.", "r²SCAN": 2.49}]}, {"quantity": "the frozen removal energy, in eV", "methods_and_checks": ["In VASP, on few k-points. The energy to take the kicked atoms far away with every atom frozen, theirs and the slab's, as single points on the r²SCAN structure. The slab and the free atoms are each neutral, and each the lowest that a few starting spins led to. The other methods start from r²SCAN's electronic states, and only rVV10 has long-range dispersion. Nothing relaxes, so it's more than a desorption energy. It can't be measured."], "members": [{"member": "none: Si from atom 49, with 3 bonds to Si", "r²SCAN": 6.34, "r²SCAN+rVV10": 6.47, "PBEsol": 6.44, "RPBE": 5.76, "HSE06": 6.47}, {"member": "2 in the cell, or 1.7 per nm²: SiBr from atom 65, with 3 bonds to Si", "note": "Its own record lists doubts.", "r²SCAN": 6.0, "r²SCAN+rVV10": 6.24, "PBEsol": 5.86, "RPBE": 5.12, "HSE06": 6.12}, {"member": "4 in the cell, or 3.4 per nm²: SiBr from atom 65, with 3 bonds to Si", "note": "Its own record lists doubts.", "r²SCAN": 6.13, "r²SCAN+rVV10": 6.38, "PBEsol": 6.0, "RPBE": 5.23, "HSE06": 6.2}, {"member": "6 in the cell, or 5.1 per nm²: SiBr from atom 66, with 3 bonds to Si", "note": "Its own record lists doubts.", "r²SCAN": 6.1, "r²SCAN+rVV10": 6.38, "PBEsol": 6.0, "RPBE": 5.16, "HSE06": 6.16}, {"member": "8 in the cell, or 6.8 per nm²: SiBr from atom 40, with 3 bonds to Si", "note": "Its own record lists doubts.", "r²SCAN": 6.22, "r²SCAN+rVV10": 6.52, "PBEsol": 6.11, "RPBE": 5.21, "HSE06": 6.19}, {"member": "10 in the cell, or 8.5 per nm²: SiBr₃ from atom 64, with 1 bond to Si", "note": "Its own record lists doubts.", "r²SCAN": 2.35, "r²SCAN+rVV10": 2.82, "PBEsol": 2.53, "RPBE": 1.49, "HSE06": 2.22}, {"member": "12 in the cell, or 10.2 per nm²: SiBr₃ from atom 64, with 1 bond to Si", "r²SCAN": 2.31, "r²SCAN+rVV10": 2.74, "PBEsol": 2.44, "RPBE": 1.52, "HSE06": 2.17}, {"member": "16 in the cell, or 13.5 per nm²: SiBr₃ from atom 69, with 1 bond to Si", "r²SCAN": 2.46, "r²SCAN+rVV10": 2.9, "PBEsol": 2.54, "RPBE": 1.66, "HSE06": 2.3}], "agreement": {"margin": 0.1, "all methods": {"on_each_member's_sign": {"agree": 8, "disagree": 0}, "on_each_pair's_order": {"agree": 16, "disagree": 0, "too_close_to_tell": 12}}, "r²SCAN+rVV10 against r²SCAN": {"on_each_member's_sign": {"agree": 8, "disagree": 0}, "on_each_pair's_order": {"agree": 20, "disagree": 0, "too_close_to_tell": 8}, "mean_difference": 0.318, "mean_absolute_difference_as_percent_of_the_mean_size": 6.7, "mean_absolute_difference_in_changes_between_members_as_percent_of_their_mean_size": 6.7}, "PBEsol against r²SCAN": {"on_each_member's_sign": {"agree": 8, "disagree": 0}, "on_each_pair's_order": {"agree": 22, "disagree": 0, "too_close_to_tell": 6}, "mean_difference": 0.00125, "mean_absolute_difference_as_percent_of_the_mean_size": 2.6, "mean_absolute_difference_in_changes_between_members_as_percent_of_their_mean_size": 7.4}, "RPBE against r²SCAN": {"on_each_member's_sign": {"agree": 8, "disagree": 0}, "on_each_pair's_order": {"agree": 22, "disagree": 0, "too_close_to_tell": 6}, "mean_difference": -0.845, "mean_absolute_difference_as_percent_of_the_mean_size": 17.8, "mean_absolute_difference_in_changes_between_members_as_percent_of_their_mean_size": 7.0}, "HSE06 against r²SCAN": {"on_each_member's_sign": {"agree": 8, "disagree": 0}, "on_each_pair's_order": {"agree": 20, "disagree": 0, "too_close_to_tell": 8}, "mean_difference": -0.01, "mean_absolute_difference_as_percent_of_the_mean_size": 2.2, "mean_absolute_difference_in_changes_between_members_as_percent_of_their_mean_size": 6.9}}}]}